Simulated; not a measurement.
{"formula": "Ba2Ni(PO4)2", "space_group": "P2_1/c", "property": "magnetic ordering temperature, exchange couplings and magnons", "method": {"name": "r²SCAN+U (U = 2.4 eV on Ni) fit to collinear orders' energies, with a classical Monte Carlo", "program": "The DFT code and UppASD 6.0.2", "known_error": "On oxides and fluorides with a U it was mostly too low, and came within a quarter of the measured ordering temperature for 7 of 9 in our first test but only 1 of 11 in a second, where it gave 0.1 to 2 times the measured one, and it was far too high for a ferromagnetic iodide."}, "notes": ["The couplings are from the energies of collinear orders, with the relaxed crystal held. 12 runs were made, in cells of up to 104 atoms. The k-meshes have 8 to 12 points.", "The magnons are from linear spin-wave theory without anisotropy.", "The Curie–Weiss temperature is much rougher than an ordering temperature, and can have the wrong sign where couplings compete.", "A coupling's neighbours are the number of such pairs that an atom of its first site has, on average.", "With the same couplings, quantum spins S would have mean-field and Curie–Weiss temperatures (S + 1)/S times as large as these classical ones.", "With a U the couplings and magnons may still be too strong. Classical spins order too low, which can hide that in the temperature.", "The remaining notes are on the crystal's structure and ground state.", "In our tests on oxides of divalent Mn or Ni, the gap in r²SCAN with a U was mostly too narrow, by up to 1.8 eV.", "r²SCAN+U can choose the wrong magnetic order, or give one to a crystal that really has none."], "values": {"neel_temperature_K": 3.8, "mean_field_temperature_K": 6.6, "curie_weiss_temperature_K": -7.0, "model_keeps_the_order": true, "magnon_bandwidth_meV": 1.8, "fastest_magnon_speed_km_per_s": 1.1, "slowest_magnon_speed_km_per_s": 0.4, "mean_spins_with_what_they_induce_μB": {"Ni": 2.0}, "chief_couplings": [{"pair": "Ni–Ni", "distance_Å": 4.9, "neighbours": 1, "spins": "parallel", "J_meV": -0.05}, {"pair": "Ni–Ni", "distance_Å": 5.24, "neighbours": 1, "spins": "opposed", "J_meV": -0.13}, {"pair": "Ni–Ni", "distance_Å": 5.33, "neighbours": 2, "spins": "opposed", "J_meV": -0.5}, {"pair": "Ni–Ni", "distance_Å": 5.8, "neighbours": 2, "spins": "opposed", "J_meV": -0.31}, {"pair": "Ni–Ni", "distance_Å": 7.73, "neighbours": 2, "spins": "parallel", "J_meV": 0.0}]}, "structure": {"cell": {"a": 5.325, "b": 8.826, "c": 16.908, "beta": 107.63}, "sites": [["Ba", "4e", 0.029, 0.1536, 0.2699], ["Ba", "4e", 0.1786, 0.7044, 0.981], ["Ni", "4e", 0.4081, 0.0105, 0.1335], ["P", "4e", 0.1902, 0.0851, 0.9214], ["P", "4e", 0.4185, 0.113, 0.6665], ["O", "4e", 0.0946, 0.6349, 0.6265], ["O", "4e", 0.2269, 0.0848, 0.0141], ["O", "4e", 0.2433, 0.0291, 0.5892], ["O", "4e", 0.2407, 0.5711, 0.3873], ["O", "4e", 0.2921, 0.6141, 0.8335], ["O", "4e", 0.3095, 0.2233, 0.1666], ["O", "4e", 0.3874, 0.1939, 0.8999], ["O", "4e", 0.3918, 0.0315, 0.7447]], "relaxed_in": "r²SCAN+U (U = 2.4 eV on Ni)", "starting_structure": "a measured one from the Crystallography Open Database"}, "ground_state": {"method": "r²SCAN+U", "program": "dft", "energy_above_hull_meV_per_atom": 19, "magnetic_order": "antiferromagnetic"}, "notes_on_the_results": {"notes": ["They are fitted to E = −Σ J e·e over pairs of unit vectors, so a positive J favours parallel spins. There are 6 couplings, out to 8.8 Å, which take in those of longer bonds. Of the couplings, 1 is too small to tell from none, and taken as none. The fit has no separate term for one bond within that reach. The fit misses the energies by 0.00 meV per spin, where those energies span 1.8 meV per spin.", "All of one atom's couplings add up to: Ni +1.71 meV. In such a sum each counts as positive where it favours this order. In the model, parallel spins lie 1.8 meV per spin above this order, with the structure held.", "In the model this order is stable against every small turn, so no spiral, canting or other order lies lower."]}, "run_times": {"this_property": ["r²SCAN+U single point, 12 runs (spin-polarised): from 19 s (52 atoms, 12 k-points) to 65 s (104 atoms, 9 k-points) on 16 vCPUs, summing to 7.6 min.", "UppASD, classical Heisenberg Monte Carlo temperature scan with the model's ground state and spin waves (8 spins and 32 couplings per cell, supercells of some thousands of spins): 31 s on 16 vCPUs (AMD EPYC).", "Together these used 2.2 vCPU-hours."]}}